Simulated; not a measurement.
{"formula": "PtAuF6", "space_group": "P-1", "property": "orbital make-up of the electronic states", "method": {"name": "r²SCAN, with Löwdin's projections of the states", "program": "our DFT code", "known_error": "In our tests on 61 crystals, our DFT code and VASP agreed within 0.05 eV on a centre and 1 point on a share nine times in ten, but another choice of orbitals often changes a share by 10 to 60% of itself, and typically moves a centre by 0.1 eV, or by 0.3 for an early metal's d and 0.7 for a metal's p."}, "notes": ["Our DFT code projects the states on free atoms' orbitals, made orthogonal by Löwdin's method, and our own script averages over energy, so counts and shares are approximate.", "A shell's centre is the mean energy of the middle 80% of its filled states, over all its element's atoms, and its marks are the means around their 10% and 90% points. Its count includes its share of the bonds, so a formally empty shell has one too.", "What a shell has below the lowest energy that is counted, as in the 2s bands of N, O and F, is left out, so its count can be short.", "Energies are from the valence-band top, and states are counted down to −12 eV. A shell may have gaps between its marks, so its centre is a mean and needn't be a level. Weight in a distant band can pull a mark far out, and the centre too.", "The shares of the highest filled and the lowest empty state are means over any states that are degenerate with them. Those within 0.3 eV can differ, since a flatter band nearby can outweigh that state.", "The rest of the states lies in shells that aren't named, such as most elements' outer s, or in no orbital, as between the atoms. Most metals' empty p shells aren't projected on, so their neighbours' counts and shares take in part of that weight.", "These states are calculated without spin–orbit coupling, which would split Au 5d and Pt 5d.", "The remaining notes are on the crystal's structure and ground state.", "r²SCAN can choose the wrong magnetic order, or give one to a crystal that really has none."], "caution": "The crystal's structure or ground state is in some doubt; see the notes after the results.", "structure": {"cell": {"a": 4.901, "b": 5.062, "c": 5.364, "alpha": 92.19, "beta": 108.13, "gamma": 115.92}, "sites": [["Pt", "1a", 0, 0, 0], ["Au", "1g", 0, 0.5, 0.5], ["F", "2i", 0.1529, 0.7579, 0.2193], ["F", "2i", 0.1948, 0.9346, 0.7536], ["F", "2i", 0.3928, 0.3538, 0.2236]], "relaxed_in": "r²SCAN", "starting_structure": "a calculated one from the Open Quantum Materials Database"}, "values": {"filled_shells": {"Pt 5d": {"electrons_per_atom": 7.4, "centre_eV": -3.56, "lower_mark_eV": -7.0, "upper_mark_eV": -0.3}, "Au 5d": {"electrons_per_atom": 9.2, "centre_eV": -2.1, "lower_mark_eV": -5.3, "upper_mark_eV": -0.6}, "F 2p": {"electrons_per_atom": 5.5, "centre_eV": -4.05, "lower_mark_eV": -6.6, "upper_mark_eV": -1.3}}, "shares_within_0.3_eV_of_the_valence_band_top_percent": {"F 2p": 44, "Pt 5d": 29, "Au 5d": 24, "the rest": 2}, "shares_within_0.3_eV_of_the_conduction_band_bottom_percent": {"Au 5d": 57, "F 2p": 29, "Pt 5d": 10, "the rest": 4}, "shares_of_the_highest_filled_state_percent": {"F 2p": 44, "Pt 5d": 27, "Au 5d": 27, "the rest": 2}, "shares_of_the_lowest_empty_state_percent": {"Au 5d": 51, "F 2p": 29, "Pt 5d": 16, "the rest": 4}}, "ground_state": {"method": "r²SCAN", "program": "our DFT code", "energy_above_hull_meV_per_atom": 8, "magnetic_order": "antiferromagnetic"}, "notes_on_the_results": {"notes": ["The remaining notes are on the crystal's structure and ground state.", "The crystal's relaxation began in space group R-3 with 8 atoms in the primitive cell, and didn't keep that symmetry.", "The crystal lies 8 meV per atom above another structure of this formula, one built by analogy with a form of CuPtF₆, in space group P-1 too but with its atoms arranged differently.", "Without a U, the gap in r²SCAN of a compound with moments on an open d shell can be several times too narrow."]}, "run_times": {"this_property": ["Our DFT code, r²SCAN single point with density of states (16 atoms, 144 k-points, 847-point k-mesh for the density of states, spin-polarised): 63 s on 16 vCPUs (AMD EPYC)."]}}